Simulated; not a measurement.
{"formula": "Tl2Cu2ZrSe4", "space_group": "C2/m", "property": "band gap", "method": {"name": "HSE06, without phonons or spin–orbit coupling, but for the values that name the coupling", "program": "dft", "known_error": "In our tests on nine compounds of Cu with an early transition metal, HSE06 was usually too wide, by 0.3 eV on average, and in two such oxides of Ag it was within 0.25."}, "notes": ["The change that spin–orbit coupling makes to the gap is from HSE06 made self-consistent with it."], "values": {"band_gap_eV": 0.77, "gap_type": "direct", "valence_top_at": "Γ", "conduction_bottom_at": "Γ", "least_direct_gap_eV": 0.77, "band_gap_with_spin_orbit_eV": 0.74, "least_direct_gap_with_spin_orbit_eV": 0.74}, "structure": {"cell": {"a": 14.376, "b": 3.921, "c": 7.968, "beta": 108.67}, "sites": [["Tl", "4i", 0.1391, 0, 0.5739], ["Cu", "4i", 0.3173, 0, 0.0129], ["Zr", "2a", 0, 0, 0], ["Se", "4i", 0.1962, 0, 0.1816], ["Se", "4i", 0.4815, 0, 0.2248]], "relaxed_in": "r²SCAN", "starting_structure": "a calculated one from the Alexandria database"}, "ground_state": {"method": "r²SCAN", "program": "dft", "energy_above_hull_meV_per_atom": 3, "band_gap_eV": 0.25, "band_gap_with_spin_orbit_eV": 0.24, "magnetic_order": "none"}, "notes_on_the_results": {"notes": ["The coupling changes the ground state's gap by at most a third, and on average narrows its direct gaps by under a third of the least one, so the bands are taken not to be inverted by it."]}, "run_times": {"this_property": ["HSE06 single point with band energies, 6 runs (9 atoms): from 11 s (36 k-points, bands at 3 k-points) to 45 s (60 k-points, bands at 5 k-points) on 16 vCPUs, summing to 2.2 min.", "HSE06 single point, 3 runs (9 atoms): from 15 s (60 k-points) to 47 s (80 k-points) on 16 vCPUs, summing to 88 s.", "HSE06+SOC single point (9 atoms, 60 k-points): 1.9 min on 16 vCPUs (AMD EPYC).", "HSE06+SOC single point with band energies (9 atoms, 60 k-points, bands at 5 k-points): 3.2 min on 32 vCPUs (Intel Xeon).", "Together these used 3.2 vCPU-hours."]}}